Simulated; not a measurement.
{"formula": "Cu2Ga2TeS3", "space_group": "C2", "property": "point defect", "of": {"defect": "F on Te's site"}, "method": {"name": "HSE06 supercell at one k-point, with the atoms held where r²SCAN left them after a search in PBEsol, and corrected for its size", "program": "VASP 6.6.1, with our DFT code for the band gap and the permittivities, and pydefect 0.10.1 for the correction"}, "notes": ["Charges from +1 to −1 were calculated, in a supercell of 48 atoms whose images lie 10.3 Å apart. There, at one mean-value k-point, away from Γ, VASP relaxed eleven defect structures with PBEsol, and then, with r²SCAN, the best at each charge that the defect held. A relaxation stops, often at its first step in the second functional, once it is predicted to gain under 4 meV more in the first or 8 meV in the second, and that gain is counted. One that runs out of steps may have up to 50 meV left. The size correction (after Kumagai and Oba) uses a static permittivity of 10.7 to 11.6 by axis.", "Only the nearest neighbours are listed, so longer bonds may be left out.", "The remaining notes are on the crystal's structure and ground state.", "r²SCAN puts Cu's and Ag's filled d levels too high, so such a compound's gap is typically 0.6 to 1.1 eV too narrow, and can close."], "structure": {"cell": {"a": 12.141, "b": 5.484, "c": 5.513, "beta": 116.31}, "sites": [["Cu", "4c", 0.1382, 0, 0.8629], ["Ga", "4c", 0.1301, 0.5417, 0.3961], ["Te", "2a", 0, 0.2593, 0], ["S", "2b", 0, 0.78, 0.5], ["S", "4c", 0.25, 0.2769, 0.746]], "relaxed_in": "r²SCAN", "starting_structure": "a calculated one from the Open Quantum Materials Database"}, "values": {"host_band_gap_eV": 1.77, "stable_charges": [1, -1], "transition_levels": [{"charges": "+1/-1", "above_valence_band_eV": 1.19, "below_conduction_band_eV": 0.58}]}, "ground_state": {"method": "r²SCAN", "program": "our DFT code", "energy_above_hull_meV_per_atom": 42, "magnetic_order": "none"}, "notes_on_the_results": {"notes": ["VASP then ran HSE06 on four of the defect's structures and on the perfect cell, with the atoms held. Those are the states that were stable in r²SCAN or might become so, and the hybrid hasn't tested any other charge. The valence-band top is the perfect cell's highest level, moved by r²SCAN's step from its k-point to the true top, and the gap of 1.8 eV is HSE06's by our DFT code. These values leave out spin–orbit coupling, which narrows the ground state's gap by 0.02 eV.", "As the Fermi level rises through the gap, the defect's charge goes from +1 to −1. (+1/−1) lies 1.19 eV above the valence-band top and 0.58 eV below the conduction-band bottom. It takes more than one electron at once (negative U), and there the charge 0 lies 0.16 eV higher.", "Counting from the valence-band top, the study from r²SCAN's energies, in the same gap, has (+1/−1) at 1.23 eV.", "At a charge of +1, it has 2 Ga at 2.00 Å, where Te had 2 Cu at 2.56 Å and 2 Ga at 2.57 Å (of which 2 Cu are now 3.49 to 3.53 Å away), and lies 1.0 Å off the site. At a charge of −1, it has 2 Ga at 1.84 to 2.63 Å and 1 Cu at 2.53 Å, where Te had 2 Cu at 2.56 Å and 2 Ga at 2.57 Å (of which 1 Cu is now 3.37 Å away), and lies 1.1 Å off the site, and one Ga atom has moved 0.9 Å towards the defect's site."], "on_the_method": {"known_error": "Twenty donors' levels were 0.13 eV from measured ones on average, but the eight deeper than 0.1 eV were 0.3 off and the worst 1.2."}}, "run_times": {"this_property": ["Our DFT code, r²SCAN single point (8 atoms, 60 k-points): 8 s on 4 vCPUs (AMD EPYC).", "Our DFT code, HSE06 single point with band energies (8 atoms, 5×5×5 k-mesh, bands at 3 k-points): 2.5 min on 16 vCPUs (AMD EPYC).", "Our DFT code, r²SCAN single point with band energies (8 atoms, 128 k-points, bands at 4 k-points): 13 s on 4 vCPUs (AMD EPYC).", "Our DFT code, r²SCAN DFPT Γ-point phonons, permittivity and Born charges with their ground state (8 atoms, 128 k-points, 432-point k-mesh for the density and further k-points of its own for the field's response): 2.4 min on 16 vCPUs (AMD EPYC).", "pydefect, finite-size charge corrections, 15 runs: 2 to 3 s each on 4 vCPUs (AMD EPYC), summing to 31 s.", "Its runs, timed or not, include those on the perfect crystal, and the semilocal search for the defect's structures."]}}